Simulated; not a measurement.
{"formula": "MgZnV2O6", "space_group": "Cm", "property": "magnetic ordering temperature, exchange couplings and magnons", "method": {"name": "r²SCAN+U (U = 1 eV on V) fit to collinear orders' energies, with a classical Monte Carlo", "program": "The DFT code and UppASD 6.0.2", "known_error": "On oxides and fluorides with a U it was mostly too low, and came within a quarter of the measured ordering temperature for 7 of 9 in our first test but only 1 of 11 in a second, where it gave 0.1 to 2 times the measured one, and it was far too high for a ferromagnetic iodide."}, "notes": ["These values belong to the calculated collinear order, which may well not be the real one, and another order would have others.", "The couplings are from the energies of collinear orders, with the relaxed crystal held. 15 runs were made, in cells of up to 20 atoms. The k-meshes have 36 to 72 points.", "The model leaves out anisotropy, which can hold a collinear order against a small gain.", "The Curie–Weiss temperature is much rougher than an ordering temperature, and can have the wrong sign where couplings compete.", "A coupling's neighbours are the number of such pairs that an atom of its first site has, on average.", "With the same couplings, quantum spins S would have mean-field and Curie–Weiss temperatures (S + 1)/S times as large as these classical ones.", "With a U the couplings and magnons may still be too strong. Classical spins order too low, which can hide that in the temperature.", "An element's sites are numbered as they come in the structure.", "The remaining notes are on the crystal's structure and ground state.", "r²SCAN+U can choose the wrong magnetic order, or give one to a crystal that really has none.", "A U can give moments to a compound with one d electron that really has none, as it does the metal SrVO₃, and VO₂, whose ions really pair."], "caution": "Some of these results are doubtful; see the notes after them.", "values": {"curie_temperature_K": null, "mean_field_temperature_K": null, "curie_weiss_temperature_K": 27, "model_keeps_the_order": false, "magnon_bandwidth_meV": null, "mean_spins_with_what_they_induce_μB": {"V1": 1.0, "V2": 1.0}, "chief_couplings": [{"pair": "V1–V2", "distance_Å": 2.99, "neighbours": 2, "J_meV": 5.11}, {"pair": "V1–V2", "distance_Å": 5.24, "neighbours": 2, "J_meV": 0.15}, {"pair": "V1–V1", "distance_Å": 3.75, "neighbours": 2, "J_meV": 0.48}, {"pair": "V1–V1", "distance_Å": 5.48, "neighbours": 4, "J_meV": 0.12}, {"pair": "V2–V2", "distance_Å": 3.75, "neighbours": 2, "J_meV": -5.02}, {"pair": "V2–V2", "distance_Å": 5.48, "neighbours": 4, "J_meV": 0.36}]}, "structure": {"cell": {"a": 10.297, "b": 3.754, "c": 6.924, "beta": 101.51}, "sites": [["Mg", "2a", 0, 0, 0], ["Zn", "2a", 0.2764, 0, 0.7644], ["V", "2a", 0.347, 0, 0.2257], ["V", "2a", 0.9417, 0, 0.5611], ["O", "2a", 0.0836, 0, 0.7353], ["O", "2a", 0.1847, 0, 0.1549], ["O", "2a", 0.4026, 0, 0.5068], ["O", "2a", 0.4297, 0, 0.0056], ["O", "2a", 0.8165, 0, 0.7155], ["O", "2a", 0.9097, 0, 0.2721]], "relaxed_in": "r²SCAN+U (U = 1 eV on V)", "starting_structure": "a calculated one from the Materials Project"}, "ground_state": {"method": "r²SCAN+U", "program": "dft", "energy_above_hull_meV_per_atom": 59, "magnetic_order": "ferromagnetic", "kind_of_order_is_decided_in_this_method": false}, "notes_on_the_results": {"notes": ["They are fitted to E = −Σ J e·e over pairs of unit vectors, so a positive J favours parallel spins. There are 7 couplings, out to 5.5 Å, which take in those of longer bonds. Of the couplings, 1 is too small to tell from none, and taken as none. The fit misses the energies by 0.02 meV per spin, where those energies span 11 meV per spin.", "All of one atom's couplings add up to: V1 +12.0, V2 +1.90 meV.", "Cooled in UppASD, the model ends in a spiral or canted state, 0.90 meV per spin below this order. That gain is 20.5% of the cooled state's energy. In that state the V1–V2 pairs at 2.99 Å that are parallel in this order have a mean cosine of +0.56, and the V2–V2 pairs at 3.75 Å that are parallel in this order have a mean cosine of −0.36.", "In a classical Monte Carlo (UppASD) the cooled state orders at 6.5 K, against 39 K in mean field. Since that state isn't the collinear order that was calculated, neither of its temperatures is given as a value. Many other orders have almost the same energy, and the order in which the simulated sample began may only be frozen in, so the Monte Carlo's figure is an upper bound.", "The remaining notes are on the crystal's structure and ground state.", "Learned potentials relaxed some other structures of this formula and put them higher, and DFT didn't calculate them, so one may still be lower.", "The magnetic order is undecided, since the lowest states are too close to rank with confidence."]}, "run_times": {"this_property": ["r²SCAN+U single point, 11 runs (spin-polarised): from 14 s (10 atoms, 72 k-points) to 28 s (20 atoms, 36 k-points) on 4 vCPUs (AMD EPYC), summing to 3.9 min.", "r²SCAN+U single point, 4 runs (20 atoms, 45 k-points, spin-polarised): 11 to 13 s each on 16 vCPUs (AMD EPYC), summing to 50 s.", "UppASD, classical Heisenberg Monte Carlo temperature scan with the model's ground state (2 spins and 10 couplings per cell, supercells of some thousands of spins): 29 s on 16 vCPUs (Intel Xeon).", "Together these used 37 vCPU-minutes."]}}